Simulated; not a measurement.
{"formula": "MgCdSe2", "space_group": "R3m", "property": "point defect", "of": {"defect": "In on Cd's site"}, "method": {"name": "DD-RSH-CAM supercell at one k-point, with the atoms held where r²SCAN+rVV10 left them after a search in PBEsol, and corrected for its size", "program": "VASP 6.6.1, with our DFT code for the band gap and the permittivities, and pydefect 0.10.1 for the correction", "known_error": "Seventeen donors' levels were 0.19 eV from measured ones on average, but the six deeper than 0.1 eV were 0.4 off and the worst 1.7."}, "notes": ["Charges from +1 to −1 were calculated, in a supercell of 48 atoms whose images lie 11.3 Å apart. There, at one mean-value k-point, away from Γ, VASP relaxed twelve defect structures with PBEsol, and then, with r²SCAN+rVV10, the best at each charge that the defect held. A relaxation stops, often at its first step in the second functional, once it is predicted to gain under 4 meV more in the first or 8 meV in the second, and that gain is counted. One that runs out of steps may have up to 50 meV left. The size correction (after Kumagai and Oba) uses a static permittivity of 7.9 to 8.1 by axis.", "VASP then ran DD-RSH-CAM on four of the defect's structures and on the perfect cell, with the atoms held. Those are the states that were stable in r²SCAN or might become so, and the hybrid hasn't tested any other charge. The valence-band top is the perfect cell's highest level, moved by r²SCAN's step from its k-point to the true top, and the gap of 3.0 eV is DD-RSH-CAM's by our DFT code. DD-RSH-CAM's share of exact exchange falls from 100% at short range to 19% at long range, which is the inverse of the crystal's electronic permittivity, and is half way between at 0.4 Å.", "Only the nearest neighbours are listed, so longer bonds may be left out.", "A shallow level's depth isn't the hybrid's own, since the model takes its mass and permittivity from the study in r²SCAN.", "The remaining notes are on the crystal's structure and ground state.", "The gap in r²SCAN+rVV10 is typically 20 to 30% too narrow, by our tests."], "caution": "Some of these results are doubtful; see the notes after them.", "values": {"host_band_gap_eV": 3.02, "stable_charges": [1, 0], "further_charges_may_be_stable": true, "transition_levels": [{"charges": "+1/0", "above_valence_band_eV": 2.98, "below_conduction_band_eV": 0.04, "kind": "shallow donor"}]}, "structure": {"cell": {"a": 4.256, "c": 20.802}, "sites": [["Mg", "3a", 0, 0, 0], ["Cd", "3a", 0, 0, 0.4979], ["Se", "3a", 0, 0, 0.3709], ["Se", "3a", 0, 0, 0.8768]], "relaxed_in": "r²SCAN+rVV10", "starting_structure": "a calculated one from the Alexandria database"}, "ground_state": {"method": "r²SCAN+rVV10", "program": "our DFT code", "energy_above_hull_meV_per_atom": 15, "magnetic_order": "none"}, "notes_on_the_results": {"notes": ["As the Fermi level rises through the gap, the defect's charge goes from +1 to 0. (+1/0) is shallow: no deeper state of its electron was found, and a hydrogen-like model with a calculated band mass of 0.16 free-electron masses binds it by roughly 0.035 eV. No negative state was found to be stable in the gap (but no starting structure put a second electron into the first one's distortion).", "Counting from the valence-band top, the study from r²SCAN+rVV10's energies, in HSE06's gap of 2.3 eV, has (+1/0) at 2.20 eV. That puts (+1/0) 0.11 eV below HSE06's conduction-band bottom. That study's energy at a charge of 0 isn't plain r²SCAN's, whose self-interaction tends to spread a carrier. The trapped electron's energy is taken from its orbital, as calculated in the same structure without that carrier. Not all of that study's levels are settled.", "At a charge of +1, it has 4 Se at 2.58 to 2.60 Å, where Cd had 4 Se at 2.64 Å.", "Another form of this crystal is 1 meV per atom lower, so this one may be unstable to a distortion that this supercell can't hold."]}, "run_times": {"this_property": ["Our DFT code, r²SCAN DFPT permittivity and Born charges with their ground state (4 atoms, 196 k-points, further k-points of its own for the field's response): 46 s on 4 vCPUs (AMD EPYC).", "Our DFT code, RPA@r²SCAN dielectric matrix at one q-point with its ground state (4 atoms, 4 k-points, 976 empty bands, 150 eV screening cutoff): 4 s on 16 vCPUs (AMD EPYC).", "Our DFT code, DD-RSH-CAM single point (4 atoms, 108 k-points): 14 s on 16 vCPUs (Intel Xeon).", "Our DFT code, r²SCAN single point, 2 runs (4 atoms): 6 s (108 k-points) and 9 s (392 k-points) on 4 vCPUs (AMD EPYC).", "Our DFT code, r²SCAN single point with band energies, 3 runs (4 atoms): from 6 s (108 k-points, bands at 3 k-points) to 9 s (108 k-points, bands at 68 k-points) on 4 vCPUs, summing to 21 s.", "Our DFT code, HSE06 single point (4 atoms, 108 k-points): 11 s on 16 vCPUs (Intel Xeon).", "Our DFT code, r²SCAN DFPT Γ-point phonons, permittivity and Born charges with their ground state (4 atoms, 196 k-points, further k-points of its own for the field's response): 69 s on 4 vCPUs (Intel Xeon).", "pydefect, finite-size charge corrections, 18 runs: 1 to 3 s each on 4 vCPUs, summing to 32 s.", "Its runs, timed or not, include those on the perfect crystal, and the semilocal search for the defect's structures."]}}